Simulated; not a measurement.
{"formula": "Ba2In3Al4Sn", "space_group": "P-4m2", "property": "Bader charges", "method": {"name": "r²SCAN, with Bader's analysis of the density", "program": "our DFT code", "known_error": "In our tests on over 100 crystals, our DFT code's and VASP's mean charges of an element differed by 0.01 e in the median, and by about 0.3 e at most, in perchlorates, where our DFT code's match a calculation with all the electrons."}, "notes": ["Sites are numbered by element in the order of the structure's list, and are given only where an element's atoms differ by 0.05 e or more.", "A Bader charge is not an oxidation state: in a salt it's usually smaller, and in an alloy it also counts how the atoms share the space.", "Our own script averages the atoms' charges, and gives any maximum of the density on a bond between two like atoms of a non-metal or metalloid to those atoms.", "Electrons between the atoms, as in an electride, count as an atom's unless the density has a maximum there.", "The values leave out spin–orbit coupling."], "structure": {"cell": {"a": 4.859, "c": 11.403}, "sites": [["Ba", "2g", 0, 0.5, 0.2528], ["In", "1a", 0, 0, 0], ["In", "2g", 0, 0.5, 0.6292], ["Al", "1c", 0.5, 0.5, 0.5], ["Al", "1d", 0, 0, 0.5], ["Al", "2g", 0, 0.5, 0.8695], ["Sn", "1b", 0.5, 0.5, 0]], "relaxed_in": "r²SCAN", "starting_structure": "a calculated one from the Alexandria database"}, "values": {"mean_charges_e": {"Ba": 1.24, "In": -0.99, "Al": 0.39, "Sn": -1.06}, "charges_of_unlike_sites_e": {"In1": -0.68, "In2": -1.14, "Al1": 0.29, "Al2": 0.29, "Al3": 0.48}, "mean_basin_volumes_Å3": {"Ba": 28.4, "In": 32.7, "Al": 20.0, "Sn": 34.4}}, "ground_state": {"method": "r²SCAN", "program": "our DFT code", "energy_above_hull_meV_per_atom": 42, "magnetic_order": "none"}, "run_times": {"this_property": ["Our DFT code, r²SCAN single point with Bader charges (10 atoms, 294 k-points): 36 s on 4 vCPUs (AMD EPYC)."]}}